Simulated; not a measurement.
{"formula": "BaCd2Ti2O7", "space_group": "Imm2", "property": "electric field gradients and quadrupole couplings", "method": {"name": "r²SCAN", "program": "dft", "known_error": "In our tests on 74 crystals, 83 quadrupole couplings of various elements lay typically 10% from the measured ones, and within 25% four times in five, though small ones can be far off."}, "notes": ["The gradients are for atoms at rest. Vzz is the tensor's principal value of largest size. A coupling is the size of eQVzz/h, for the isotope's tabulated quadrupole moment Q (Stone, IAEA, INDC(NDS)-0833, 2021). A site's number counts its element's sites in the structure's order.", "The remaining notes are on the crystal's structure and ground state.", "The gap in r²SCAN is typically 20 to 30% too narrow, by our tests."], "caution": "Some of these results are doubtful; see the notes after them.", "structure": {"cell": {"a": 3.827, "b": 16.89, "c": 5.297}, "sites": [["Ba", "2a", 0, 0, 0], ["Cd", "4d", 0, 0.2743, 0.4619], ["Ti", "4d", 0, 0.3935, 0.9762], ["O", "2b", 0, 0.5, 0.8551], ["O", "4d", 0, 0.1117, 0.3968], ["O", "4d", 0, 0.2795, 0.8826], ["O", "4d", 0, 0.3975, 0.3132]], "relaxed_in": "r²SCAN", "starting_structure": "a calculated one from the Alexandria database"}, "values": {"sites": {"Ba": {"Vzz_1e21_V_per_m2": -3.39, "asymmetry": 0.28, "isotope": "137Ba", "quadrupole_coupling_size_MHz": 19.3, "highest_NQR_line_MHz": 9.8}, "Cd": {"Vzz_1e21_V_per_m2": -7.95, "asymmetry": 0.41}, "Ti": {"Vzz_1e21_V_per_m2": 4.22, "asymmetry": 0.36, "Vzz_axis": "towards a neighbouring O", "isotope": "49Ti", "quadrupole_coupling_size_MHz": 25.2, "highest_NQR_line_MHz": 5.33}, "O1": {"Vzz_1e21_V_per_m2": -4.0, "asymmetry": 0.62, "isotope": "17O", "quadrupole_coupling_size_MHz": 2.48, "highest_NQR_line_MHz": 0.697}, "O2": {"Vzz_1e21_V_per_m2": 2.66, "asymmetry": 0.92, "isotope": "17O", "quadrupole_coupling_size_MHz": 1.65, "highest_NQR_line_MHz": 0.442}, "O3": {"Vzz_1e21_V_per_m2": 0.97, "asymmetry": 0.33, "isotope": "17O", "quadrupole_coupling_size_MHz": 0.601, "highest_NQR_line_MHz": 0.177}, "O4": {"Vzz_1e21_V_per_m2": 3.68, "asymmetry": 0.63, "isotope": "17O", "quadrupole_coupling_size_MHz": 2.28, "highest_NQR_line_MHz": 0.642}}}, "ground_state": {"method": "r²SCAN", "program": "dft", "energy_above_hull_meV_per_atom": 64, "magnetic_order": "none"}, "notes_on_the_results": {"notes": ["Where the asymmetry is near 1, Vzz's sign and axis say little."]}, "run_times": {"this_property": ["r²SCAN single point with electric field gradients (12 atoms, 240 k-points): 11 s on 4 vCPUs (AMD EPYC)."]}}